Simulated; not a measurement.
{"title": "Br* + H* → HBr(g), at facing atoms of two dimer rows (Ge–Br and Sn–H) on Ge(001)-2×1", "sort": "recombinative desorption", "process": "epitaxy on Ge from the vapour, or its doping, pretreatment or contamination", "equation": "Br* + H* → HBr(g)", "surface": "Ge(001)-2×1: rows of dimers, eight to a cell. It is clean but for the reacting site. The site is facing atoms of two dimer rows (Ge and Sn), of which the first bears Br and the second H. In the equation, * marks a group on the surface.", "series": [{"series": "recombinative desorption, as the reaction changes (crystal: Ge; face: (001)-2×1; cover of the other sites: none; site: facing atoms of two dimer rows; site's atoms: Ge and Sn)", "what_changes": "the reaction", "here": "Br* + H* → HBr(g), at facing atoms of two dimer rows (Ge–Br and Sn–H)"}, {"series": "recombinative desorption, as the site's atoms change (reaction: Br* + H* → HBr(g); crystal: Ge; face: (001)-2×1; cover of the other sites: none; site: facing atoms of two dimer rows)", "what_changes": "the site's atoms", "here": "at facing atoms of two dimer rows (Ge–Br and Sn–H)"}, {"series": "recombinative desorption, as the site changes (reaction: Br* + H* → HBr(g); crystal: Ge; face: (001)-2×1; cover of the other sites: none; site's atoms: Ge and Sn)", "what_changes": "the site", "here": "at facing atoms of two dimer rows (Ge–Br and Sn–H)"}, {"series": "recombinative desorption, as the cover of the other sites changes (reaction: Br* + H* → HBr(g); crystal: Ge; face: (001)-2×1; at facing atoms of two dimer rows (Ge–Br and Sn–H))", "what_changes": "the cover of the other sites", "here": "none"}], "method": {"slab": "The slab has 7 atomic layers, and was built at the bulk's r²SCAN+rVV10 lattice constants. Its lowest two layers are held, as is the underside's ending of H. The top's reconstruction and cover were chosen, and weren't tested against others. For this record DFT relaxed all but the 64 held atoms of the slab's 146 (SnGe₁₁₁H₃₃Br), in a periodic cell of 16.00 by 16.00 Å at 90° (2.56 nm²) that is 25 Å high.", "dft": "Plane-wave PAW DFT in our DFT code, with a cutoff of 510 eV (around which the plane waves fade out), the single k-point (0.25, 0.25), Gaussian smearing of 0.02 eV and a dipole correction. Each gas is one molecule in a box, at the same cutoff. Structures were converged on r²SCAN+rVV10's own forces, to 0.03 eV/Å unless a doubt says otherwise, by our optimiser, in which a learned potential only chooses the next point. Each energy is then a single point with a search for lower electronic states, magnetic ones included. The values in HSE06-D3(BJ), rev-vdW-DF2 and RPBE are such single points on r²SCAN+rVV10's structures, and not those methods' own minima or saddles. RPBE has no dispersion term, so can put a state that dispersion binds, as it does a large adsorbed molecule, far too high.", "search": "Paths were searched with the potential PET-MAD (PET-MAD-S 1.6, learned from r²SCAN without spin), with D3(BJ) added. From 1 choice of reacting atoms it relaxed 95 poses with the bonds half made, tried to climb from 1 of them to saddles, and drove the bonds from 10 other starts, and found 11 paths, repeats included. One of the lowest paths was then tried in DFT. Each saddle has a negative curvature in DFT, and was followed down on both sides. A lower path, or another reaction altogether, may exist.", "zero_point_terms": "They are harmonic, from the vibrations of 10 atoms at and around the reacting bonds, with all the others held. Each is for r²SCAN+rVV10's own states, and needn't suit a method whose value is between others."}, "known_errors": ["This sort of step missed our check against measurements. Against 6 measured barriers to the desorption of H₂ from Si, Ge and diamond, and of HCl and HBr from Ge, with zero-point terms added and the lowest of our mechanisms for each, r²SCAN+rVV10 was off by 0.33 eV on average (15% of their mean size), and too high in 4. On the same structures the error was 0.34 eV (15%) in HSE06-D3(BJ), 0.43 eV (19%) in rev-vdW-DF2, 0.49 eV (21%) in RPBE. Of 8 differences over 0.3 eV between those cases, r²SCAN+rVV10 had the right sign in 8, and was off by 0.63 eV (39%) on average. Most of the references rest on desorption peaks with an assumed prefactor, and are uncertain by about 15%. The largest misses, on diamond, are each for one mechanism. ", "In 94 random steps of this kind, a second search with two to four times the tries found a path more than 0.1 eV lower, or one with no barrier, in 6, where barriers averaged 1.0 eV. Six slower ones hadn't ended, and neither search can find a mechanism that wasn't among its routes.", "On our structures, mostly of non-metals, VASP's single points repeated 133 of r²SCAN+rVV10's barriers to 0.008 eV on average (1% of their mean size), and 159 reaction energies to 0.012 eV (1%). A finer k-mesh moved such values by under 0.01 eV on average (under 1%), and by 0.17 eV at most.", "Energies are electronic ones, extrapolated to no smearing, with no zero-point, thermal or entropy terms and no spin–orbit coupling. They hold for this slab and coverage, and the slab's size wasn't varied for this case."], "reacting_bonds": {"site_and_mechanism": "the two groups join and leave", "bonds_to_form": ["Br146–H145"], "bonds_to_break": ["Sn10–H145"], "bonds_free_to_break_or_stay": ["Ge11–Br146"]}, "outcome": "One saddle was found on the path. The path's largest rise is from the surface before the step to the products apart.", "values": [{"quantity": "barrier", "definition": "The energy of the saddle less that of the surface before the step.", "eV": {"r²SCAN+rVV10": 0.99, "HSE06-D3(BJ)": 0.97, "rev-vdW-DF2": 0.76, "RPBE": 0.8}, "agreement": "The slab's 3 methods with dispersion span 0.23 eV, or 23% of r²SCAN+rVV10's value.", "zero_point_term_to_add_eV": {"r²SCAN+rVV10": -0.05}}, {"quantity": "reverse barrier", "definition": "The energy of the saddle less that of the path's end.", "eV": {"r²SCAN+rVV10": 0.0, "HSE06-D3(BJ)": 0.04, "rev-vdW-DF2": 0.01, "RPBE": 0.03}, "agreement": "The slab's 3 methods with dispersion span 0.04 eV.", "zero_point_term_to_add_eV": {"r²SCAN+rVV10": -0.03}}, {"quantity": "largest rise", "definition": "Each method's own largest rise from one state to a later one, between the reactants and the products, among the states that it calculated. In r²SCAN+rVV10 it's from the surface before the step to the products apart.", "eV": {"r²SCAN+rVV10": 1.45, "HSE06-D3(BJ)": 1.42, "rev-vdW-DF2": 1.15, "RPBE": 0.8}, "agreement": "The slab's 3 methods with dispersion span 0.30 eV, or 21% of r²SCAN+rVV10's value.", "zero_point_term_to_add_eV": {"r²SCAN+rVV10": -0.04}}, {"quantity": "reaction energy", "definition": "The energy of the products apart less that of the surface before the step. It's negative where the step releases energy. The surface after is the lowest of 3 relaxed forms.", "eV": {"r²SCAN+rVV10": 1.45, "HSE06-D3(BJ)": 1.42, "rev-vdW-DF2": 1.15, "RPBE": 0.78}, "agreement": "The slab's 3 methods with dispersion agree on the sign, and span 0.30 eV, or 21% of r²SCAN+rVV10's value. RPBE, without dispersion, has the same sign as r²SCAN+rVV10.", "zero_point_term_to_add_eV": {"r²SCAN+rVV10": -0.04}}, {"quantity": "reaction energy before anything leaves", "definition": "The energy of the path's end less that of the surface before the step.", "eV": {"r²SCAN+rVV10": 0.99, "HSE06-D3(BJ)": 0.94, "rev-vdW-DF2": 0.75, "RPBE": 0.77}, "agreement": "The slab's 3 methods with dispersion agree on the sign, and span 0.24 eV, or 24% of r²SCAN+rVV10's value. RPBE, without dispersion, has the same sign as r²SCAN+rVV10.", "zero_point_term_to_add_eV": {"r²SCAN+rVV10": -0.03}}, {"quantity": "desorption energy of what leaves", "definition": "The energy of the products apart less that of the path's end. It includes the surface's relaxation afterwards, and no barrier to it was searched for.", "eV": {"r²SCAN+rVV10": 0.46, "HSE06-D3(BJ)": 0.49, "rev-vdW-DF2": 0.4, "RPBE": 0.01}, "agreement": "The slab's 3 methods with dispersion agree on the sign, and span 0.09 eV, or 20% of r²SCAN+rVV10's value.", "zero_point_term_to_add_eV": {"r²SCAN+rVV10": -0.01}}], "rate_constants": {"about": "log₁₀ of rates in s⁻¹ over one saddle at one site, by harmonic transition-state theory. Each takes its method's energies, and r²SCAN+rVV10's quantum vibrations of the atoms that the zero-point terms cover, with those under 50 cm⁻¹ raised to that. The spread is that of the methods with dispersion. It isn't the whole error, since tunnelling, other paths, anharmonic motion and the other atoms' entropy are left out. None is given where a barrier is too low for the theory, or from a molecule that the method binds by under 3kT. They haven't been checked against measurements, and aren't rates of growth or etching.", "tables": [{"of": "From the surface before the step over the saddle. The products lie above this saddle, so the whole step can be far slower.", "rates": [{"celsius": 300, "log10_per_second": {"r²SCAN+rVV10": 4.4, "HSE06-D3(BJ)": 4.6, "rev-vdW-DF2": 6.4, "RPBE": 6.1}, "spread_in_decades": 2.0}, {"celsius": 400, "log10_per_second": {"r²SCAN+rVV10": 5.7, "HSE06-D3(BJ)": 5.8, "rev-vdW-DF2": 7.4, "RPBE": 7.1}, "spread_in_decades": 1.7}, {"celsius": 500, "log10_per_second": {"r²SCAN+rVV10": 6.6, "HSE06-D3(BJ)": 6.7, "rev-vdW-DF2": 8.1, "RPBE": 7.9}, "spread_in_decades": 1.5}]}]}, "states": {"about": "All of these are r²SCAN+rVV10's, unless a key names another method. An atom's number is its place in the cell, and a bonded neighbour is any atom within about 1.3 times the sum of the covalent radii, which at a saddle can be a mere contact. Energies count from the surface before the step, with any arriving gas far away. An imaginary wavenumber is from DFT's curvature along a direction that the optimiser's model gave, so its size is a lower limit. Stiff vibrations are the harmonic ones above 1300 cm⁻¹, of the atoms around the reacting bonds alone. Bader's charges are left out where their basins were doubtful, and on a slab with covalent bonds between like atoms, where their signs can mislead. Löwdin's are on another scale, and are too positive by the electrons that their orbitals miss, as their mean shows. A slab's gap and edges are those of the whole thin slab at its k-points, surface states and underside included, so they aren't the material's own. Those points omit Γ, so they can overstate even the slab's gap, and serve only to compare states. Where a molecule has no bound empty level, its LUMO is a state of its box. The dipole is the whole cell's, and is positive where its positive end is on top.", "in_order": [{"state": "the surface before the step", "is": "a minimum", "energy_eV": 0.0, "lengths_Å": {"Br146–H145": 3.96, "Sn10–H145": 1.71, "Ge11–Br146": 2.38}, "stiff_vibrations_per_cm": [1881], "bonded_neighbours_Å": {"Sn10": "H145 1.71, Ge22 2.62, Ge26 2.62, Ge9 2.68", "Ge11": "Br146 2.38, Ge23 2.47, Ge27 2.47, Ge12 2.60", "H145": "Sn10 1.71", "Br146": "Ge11 2.38"}, "loewdin_charges_e": {"Sn10": 0.38, "Ge11": 0.21, "H145": -0.05, "Br146": -0.26, "mean of all atoms": 0.03}, "gap_eV": {"r²SCAN+rVV10": 0.57, "HSE06-D3(BJ)": 0.9}, "band_edges_from_the_vacuum_eV": {"r²SCAN+rVV10": {"highest_filled": -5.24, "lowest_empty": -4.67}, "HSE06-D3(BJ)": {"highest_filled": -5.34, "lowest_empty": -4.44}}, "dipole_e_Å": -0.32}, {"state": "the path's start", "is": "a minimum", "energy_eV": 0.0, "lengths_Å": {"Br146–H145": 3.94, "Sn10–H145": 1.71, "Ge11–Br146": 2.38}}, {"state": "the saddle", "is": "a saddle", "energy_eV": 0.99, "lengths_Å": {"Br146–H145": 1.57, "Sn10–H145": 2.26, "Ge11–Br146": 2.79}, "angles_deg": {"Sn10–H145–Br146": 174, "Ge11–Br146–H145": 109}, "imaginary_wavenumber_per_cm": 41, "bonded_neighbours_Å": {"Sn10": "Ge22 2.68, Ge26 2.68, Ge9 2.76", "Ge11": "Ge23 2.45, Ge27 2.45, Ge12 2.62, Br146 2.79", "H145": "Br146 1.57", "Br146": "H145 1.57, Ge11 2.79"}, "loewdin_charges_e": {"Sn10": 0.07, "Ge11": 0.18, "H145": 0.12, "Br146": -0.03, "mean of all atoms": 0.03}, "gap_eV": {"r²SCAN+rVV10": 0.71, "HSE06-D3(BJ)": 1.06}, "dipole_e_Å": -0.06}, {"state": "the path's end", "is": "a minimum", "energy_eV": 0.99, "lengths_Å": {"Br146–H145": 1.5, "Sn10–H145": 2.48, "Ge11–Br146": 2.86}, "stiff_vibrations_per_cm": [1680], "bonded_neighbours_Å": {"Sn10": "Ge22 2.70, Ge26 2.70, Ge9 2.75", "Ge11": "Ge23 2.45, Ge27 2.45, Ge12 2.60, Br146 2.86", "H145": "Br146 1.50", "Br146": "H145 1.50, Ge11 2.86"}, "loewdin_charges_e": {"Sn10": 0.04, "Ge11": 0.18, "H145": 0.15, "Br146": -0.01, "mean of all atoms": 0.03}, "gap_eV": {"r²SCAN+rVV10": 0.73, "HSE06-D3(BJ)": 1.08}, "dipole_e_Å": -0.02}, {"state": "the surface after the step", "is": "a minimum", "bonded_neighbours_Å": {"Sn10": "Ge22 2.72, Ge26 2.72, Ge9 2.75", "Ge11": "Ge27 2.44, Ge23 2.44, Ge12 2.53"}, "loewdin_charges_e": {"Sn10": 0.09, "Ge11": 0.2, "mean of all atoms": 0.03}, "gap_eV": {"r²SCAN+rVV10": 0.74, "HSE06-D3(BJ)": 1.08}, "band_edges_from_the_vacuum_eV": {"r²SCAN+rVV10": {"highest_filled": -5.12, "lowest_empty": -4.38}, "HSE06-D3(BJ)": {"highest_filled": -5.21, "lowest_empty": -4.13}}, "dipole_e_Å": -0.07}, {"state": "the leaving gas", "is": "a molecule of HBr", "lengths_Å": {"Br146–H145": 1.42}, "stiff_vibrations_per_cm": [2637], "bonded_neighbours_Å": {"H145": "Br146 1.42", "Br146": "H145 1.42"}, "loewdin_charges_e": {"H145": 0.22, "Br146": -0.14, "mean of all atoms": 0.04}, "homo_lumo_gap_eV": {"r²SCAN+rVV10": 6.8, "HSE06-D3(BJ)": 7.32}}]}, "structures": {"about": "Positions in Å of the reacting groups and the atoms that hold them, with the vacuum along +z. The slab is periodic in its plane, so two bonded atoms may be printed a cell apart. The minima and saddles are r²SCAN+rVV10's.", "the path's start": "Ge9 0.66 8.00 14.96; Sn10 3.29 8.00 15.50; Ge11 8.81 8.00 15.27; Ge12 11.35 8.00 15.82; Ge22 3.99 5.93 14.06; Ge23 8.14 5.92 14.14; Ge26 3.99 10.07 14.06; Ge27 8.14 10.08 14.14; H145 3.69 8.00 17.17; Br146 7.62 8.00 17.33", "the saddle": "Ge9 0.90 8.00 15.02; Sn10 3.53 8.00 15.85; Ge11 8.78 8.00 15.06; Ge12 11.29 8.00 15.83; Ge22 3.95 6.04 14.07; Ge23 8.09 5.86 14.08; Ge26 3.95 9.97 14.07; Ge27 8.09 10.14 14.08; H145 5.59 7.99 16.77; Br146 7.08 8.00 17.27", "the path's end": "Ge9 0.90 8.00 15.01; Sn10 3.50 8.00 15.90; Ge11 8.84 8.00 15.02; Ge12 11.31 8.00 15.81; Ge22 3.94 6.05 14.09; Ge23 8.09 5.86 14.08; Ge26 3.95 9.95 14.09; Ge27 8.09 10.14 14.08; H145 5.79 8.00 16.85; Br146 7.20 8.00 17.37"}, "run_times": ["relaxations with the learned potential PET-MAD and D3(BJ) (146 atoms): 65 s on 8 vCPUs (AMD EPYC).", "r²SCAN+rVV10 relaxation in our DFT code, with the learned potential PET-MAD choosing the steps, 9 runs (144 to 148 atoms): 127 to 485 s each on 16 vCPUs (AMD EPYC, Intel Xeon).", "r²SCAN+rVV10 single point in our DFT code, with a search for lower electronic states, 12 runs (144 to 146 atoms): 232 to 2,181 s each on 16 vCPUs (AMD EPYC, AMD EPYC 9755, Intel Xeon, Intel Xeon 6975P-C).", "search for the step's paths with the learned potential PET-MAD and D3(BJ) (146 atoms): 363 s on 16 vCPUs (Intel Xeon).", "r²SCAN+rVV10 search for saddles and their ends in our DFT code, with the learned potential PET-MAD choosing the steps (146 atoms): 3,195 s on 16 vCPUs (Intel Xeon).", "r²SCAN+rVV10 relaxation of a molecule in our DFT code, with the learned potential PET-MAD choosing the steps (2 atoms): 13 s on 8 vCPUs (Intel Xeon).", "r²SCAN+rVV10 single point of a molecule in our DFT code, with a search for lower electronic states (2 atoms): 18 s on 8 vCPUs (Intel Xeon).", "rev-vdW-DF2 single point of a molecule in our DFT code, with a search for lower electronic states (2 atoms): 23 s on 8 vCPUs (Intel Xeon).", "RPBE single point of a molecule in our DFT code, with a search for lower electronic states (2 atoms): 5 s on 8 vCPUs (AMD EPYC).", "HSE06-D3(BJ) single point of a molecule in our DFT code, with a search for lower electronic states (2 atoms): 24 s on 8 vCPUs (Intel Xeon).", "rev-vdW-DF2 single point in our DFT code, with a search for lower electronic states (146 atoms): 208 s on 16 vCPUs (AMD EPYC).", "RPBE single point in our DFT code, with a search for lower electronic states (146 atoms): 580 s on 16 vCPUs (Intel Xeon).", "HSE06-D3(BJ) single point in our DFT code, with a search for lower electronic states (146 atoms): 41 s on one H100.", "rev-vdW-DF2 single points on 3 structures in our DFT code, with a search for lower electronic states (146 atoms): 513 s on 16 vCPUs (AMD EPYC).", "RPBE single points on 3 structures in our DFT code, with a search for lower electronic states (146 atoms): 531 s on 16 vCPUs (AMD EPYC).", "HSE06-D3(BJ) single points on 3 structures in our DFT code, with a search for lower electronic states (146 atoms): 110 s on one H100.", "r²SCAN+rVV10 force constants by finite differences in our DFT code, 4 runs (144 to 146 atoms): 1,054 to 3,351 s each on 16 vCPUs (AMD EPYC, Intel Xeon).", "r²SCAN+rVV10 force constants by finite differences in our DFT code (2 atoms): 36 s on 8 vCPUs (Intel Xeon)."]}